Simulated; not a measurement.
{"formula": "Li13Cd3", "space_group": "Amm2", "property": "relaxed structure and formation energy", "method": {"name": "r²SCAN", "program": "dft", "known_error": "On alloys and other crystals with few anions or none in our tests, it missed measured formation enthalpies by 0.05 eV per atom and volumes by 1.5% on average. Its competing phases and elements may have used any of our builds. Put on one zero, their energies agreed within 0.13 meV per atom in nine of ten, but about one magnetic run in fifty ended in another state."}, "notes": ["A learned potential took the relaxation's first steps, and DFT finished it. No distortion of lower symmetry was looked for, except any that an order of spins or orbitals brings, so the crystal may be unstable against one.", "The hull is built from a list of measured and predicted phases of these elements, in the same method. Most of those were relaxed by a learned potential and then loosely by DFT, which in a few left the potential's cell as it was.", "The states at the Fermi level are averaged over about 0.1 eV.", "A label such as Li1 counts that element's sites, in the structure's order.", "The formation energy is relative to bcc Li and hcp Cd.", "Our list of phases has no other structure of this formula, so none was compared."], "structure": {"cell": {"a": 8.785, "b": 7.974, "c": 8.676}, "sites": [["Li", "2a", 0, 0, 0], ["Li", "2a", 0, 0, 0.4707], ["Li", "2b", 0.5, 0, 0.4727], ["Li", "4c", 0.2579, 0, 0.7428], ["Li", "4d", 0, 0.2496, 0.2352], ["Li", "4e", 0.5, 0.2437, 0.235], ["Li", "8f", 0.2561, 0.2494, 0.9856], ["Cd", "2b", 0.5, 0, 0.9841], ["Cd", "4c", 0.2483, 0, 0.2351]], "relaxed_in": "r²SCAN", "before_relaxation": {"source": "a calculated one from the Alexandria database", "space_group": "Amm2", "cell": {"a": 8.316, "b": 8.48, "c": 8.537}, "sites": [["Li", "2a", 0, 0, 0], ["Li", "2a", 0, 0, 0.4853], ["Li", "2b", 0.5, 0, 0.4865], ["Li", "4c", 0.2504, 0, 0.7432], ["Li", "4d", 0, 0.2443, 0.2417], ["Li", "4e", 0.5, 0.2425, 0.2415], ["Li", "8f", 0.2526, 0.2464, 0.9911], ["Cd", "2b", 0.5, 0, 0.9824], ["Cd", "4c", 0.2478, 0, 0.246]]}}, "values": {"formation_energy_eV_per_atom": -0.121, "energy_above_hull_meV_per_atom": 12, "cohesive_energy_eV_per_atom": 1.6, "band_gap_eV": 0.0, "states_at_fermi_level_per_eV_per_atom": 0.39, "unenhanced_sommerfeld_coefficient_mJ_per_K2_per_mol_of_atoms": 0.91, "density_g_per_cm3": 2.34, "volume_Å3_per_atom": 18.99, "magnetic_order": "none", "dimensions_of_bonding": 3, "is_polar": true, "nearest_neighbours_Å": {"Li–Li": 2.83, "Li–Cd": 2.92}, "neighbours": {"Li1, Li2 and Li5": "10 Li at 2.85 to 3.27 Å and 2 Cd at 2.95 to 2.99 Å [cuboctahedron]", "Li3": "10 Li at 2.83 to 3.16 Å and 2 Cd at 3.02 Å [cuboctahedron]", "Li4": "11 Li at 2.90 to 3.27 Å and 1 Cd at 2.98 Å [cuboctahedron]", "Li6": "8 Li at 2.83 to 3.06 Å and 4 Cd (1 at 2.92, 2 at 2.94 and 1 at 2.97 Å) [cuboctahedron]", "Li7": "9 Li at 2.90 to 3.13 Å and 3 Cd (1 at 2.92, 1 at 2.94 and 1 at 2.95 Å) [cuboctahedron]", "Cd1": "10 Li (6 at 2.92, 2 at 2.97 and 2 at 2.98 Å) and 2 Cd at 3.10 Å [cuboctahedron]", "Cd2": "11 Li at 2.94 to 3.02 Å and 1 Cd at 3.10 Å [cuboctahedron]"}, "lowest_mixture_of_other_formulas": [{"formula": "Li4Cd", "space_group": "I4/m", "share_of_atoms": 0.938, "formation_energy_eV_per_atom": -0.142, "structure_is_by_analogy": true}, {"formula": "Li", "share_of_atoms": 0.062}], "energy_above_that_mixture_meV_per_atom": 12}, "notes_on_the_results": {"notes": ["No moments survive from a start with parallel spins."]}, "run_times": {"relaxation_and_ground_state": ["The learned potential PET-MAD, first guess at the structure, which DFT may not use (16 atoms): 9 s on 4 vCPUs (AMD EPYC).", "r²SCAN single point, 2 runs (16 atoms): 22 s (108 k-points, light settings) and 40 s (32 k-points, spin-polarised) on 4 vCPUs (Intel Xeon).", "r²SCAN single point, 2 runs (16 atoms): 14 s (294 k-points) and 14 s (108 k-points, spin-polarised, light settings) on 16 vCPUs (Intel Xeon).", "r²SCAN relaxation (16 atoms, 150 k-points, 7 steps): 20 s on 16 vCPUs (Intel Xeon).", "r²SCAN single point with band energies (16 atoms, 150 k-points, bands at 145 k-points): 16 s on 16 vCPUs (Intel Xeon).", "Together these used 22 vCPU-minutes."]}}